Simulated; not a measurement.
{"formula": "Sr4GeS5", "space_group": "I4", "property": "band gap", "method": {"name": "HSE06, without phonons or spin–orbit coupling, but for the values that name the coupling", "program": "dft", "known_error": "In our tests on 150 semiconductors to which it gave 1 to 4 eV, HSE06 missed the measured gap by 0.3 eV on average, and was up to about 1 eV too narrow in ionic ones."}, "notes": ["Coordinates of k are in the reciprocal axes of the conventional cell."], "values": {"band_gap_eV": 3.17, "gap_type": "indirect", "valence_top_at": "zone-boundary point k = (0.5, 0.5, 0.5)", "conduction_bottom_at": "zone-boundary point k = (1, 0, 0)", "least_direct_gap_eV": 3.52, "least_direct_gap_at": "zone-boundary point k = (0.5, 0.5, 0)", "band_gap_with_spin_orbit_eV": 3.17}, "structure": {"cell": {"a": 9.37, "c": 5.976}, "sites": [["Sr", "8c", 0.1006, 0.2996, 0], ["Ge", "2a", 0, 0, 0.4682], ["S", "2a", 0, 0, 0.0734], ["S", "8c", 0.0974, 0.2937, 0.4987]], "relaxed_in": "r²SCAN+rVV10", "starting_structure": "a calculated one from the Alexandria database"}, "ground_state": {"method": "r²SCAN+rVV10", "program": "dft", "energy_above_hull_meV_per_atom": 69, "band_gap_eV": 2.69, "magnetic_order": "none"}, "notes_on_the_results": {"notes": ["Spin–orbit coupling doesn't change the gap in r²SCAN on this structure, and so is taken not to change HSE06's."]}, "run_times": {"this_property": ["HSE06 single point with band energies (10 atoms, 45 k-points, bands at 6 k-points): 33 s on 16 vCPUs (AMD EPYC).", "r²SCAN single point, 2 runs (10 atoms): 10 s (32 k-points) and 16 s (160 k-points) on 4 vCPUs (AMD EPYC).", "r²SCAN single point with band energies, 2 runs (10 atoms, 32 k-points): 11 s (bands at 13 k-points) and 18 s (bands at 42 k-points) on 4 vCPUs (AMD EPYC).", "r²SCAN+SOC single point with band energies (10 atoms, 32 k-points, with a search for the band edges over many further k-points): 30 s on 16 vCPUs (AMD EPYC).", "Together these used 20 vCPU-minutes.", "Of these, the runs added for a study of the band edges with spin–orbit coupling (methods run: r²SCAN, r²SCAN+SOC) used 12 vCPU-minutes.", "A calculation may also rest on runs that weren't added for it."]}}